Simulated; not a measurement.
{"formula": "Sr4Fe3O10", "space_group": "I4/mmm", "property": "band gap", "method": {"name": "HSE06, without phonons or spin–orbit coupling", "program": "dft", "known_error": "In our tests HSE06 and r²SCAN disagreed on which magnets are half-metals, as on Co₂MnSi and Co₂FeSi, and we have no test of one spin's gap against measurement."}, "notes": ["HSE06 exaggerates a metal's splitting of the spins, and can make a half-metal of one that really has no such gap, or no moments.", "The calculation keeps the crystal's symmetry, so it could miss a gap that needs orbitals or charges to order, or atoms to pair.", "The remaining notes are on the crystal's structure and ground state.", "r²SCAN+U can choose the wrong magnetic order, or give one to a crystal that really has none."], "caution": "The crystal's structure or ground state is in some doubt; see the notes after the results.", "structure": {"cell": {"a": 3.854, "c": 27.803}, "sites": [["Sr", "4e", 0, 0, 0.2985], ["Sr", "4e", 0, 0, 0.4315], ["Fe", "2a", 0, 0, 0], ["Fe", "4e", 0, 0, 0.1395], ["O", "4c", 0, 0.5, 0], ["O", "4e", 0, 0, 0.0704], ["O", "4e", 0, 0, 0.2086], ["O", "8g", 0, 0.5, 0.1386]], "relaxed_in": "r²SCAN+U (U = 2.5 eV on Fe)", "starting_structure": "a calculated one from the Alexandria database"}, "values": {"band_gap_eV": 0.0, "gap_of_one_spin_eV": 1.82, "sizes_of_the_largest_moments_within_atomic_spheres_μB": {"Fe": 3.62}}, "ground_state": {"method": "r²SCAN+U", "program": "dft", "energy_above_hull_meV_per_atom": 0, "band_gap_eV": 0.0, "magnetic_order": "ferromagnetic", "kind_of_order_is_decided_in_this_method": false}, "notes_on_the_results": {"notes": ["It is a half-metal in HSE06: the minority spin has a gap of 1.82 eV, with the Fermi level about 0.8 eV above the gap's lower edge.", "In r²SCAN+U it is a half-metal too.", "The remaining notes are on the crystal's structure and ground state.", "The magnetic order is undecided, since the lowest states are too close to rank with confidence.", "The Fe ions lie on a symmetry axis and, by a rough count from the net moment, may have their d level partly filled, and no run started from a Jahn–Teller distortion that alternates from ion to ion. So r²SCAN+U could have missed a gap that needs such a distortion, or an order of the orbitals or charges.", "The crystal comes out as a metal with its U, which suits insulators: a U favours moments, and an order of charges or orbitals that would open a gap can be missed."]}, "run_times": {"this_property": ["HSE06 single point with band energies, 2 runs (17 atoms, 81 k-points, bands at 5 k-points, spin-polarised): 2.8 to 3.8 min each on 16 vCPUs (AMD EPYC).", "PBEsol+U single point, 6 runs (17 atoms, 25 k-points, spin-polarised): 5 to 13 s each on 4 vCPUs, summing to 47 s.", "PBEsol+U search for the lowest filling of the orbitals (17 atoms, 25 k-points, spin-polarised, light settings): 98 s on 4 vCPUs (Intel Xeon Platinum 8375C).", "Together these used 1.9 vCPU-hours."]}}